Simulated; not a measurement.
{"formula": "Na4AuPu3S8", "space_group": "C2/m", "property": "magnetic ground state among collinear orders", "method": {"name": "r²SCAN", "program": "dft", "known_error": "On compounds of Ce, Yb and the actinides in our tests, it told rightly whether a magnet has a net moment or is an antiferromagnet in 29 of 41, and gave moments to 30 of 43 that have no magnetic order."}, "notes": ["The moments are spins alone, and a site's is that within a sphere whose radius is about 0.4 of its atom's shortest bond.", "A label such as Pu1 counts that element's sites, in the structure's order.", "The values with spin–orbit coupling rest on a further run, with no atom moved and the spins started along c. All the others leave it out. A small change in an actinide's spin doesn't show that the coupling matters little.", "The polarisation is averaged over about 0.1 eV.", "A partly filled 5f shell has several states in r²SCAN, and a calculation can end in one that is up to 0.1 eV per atom above the lowest, with another gap and another ranking of the magnetic orders.", "The moments on plutonium are the spins alone, without the orbital moment, which opposes the spin and is usually as large or larger. The real moments on plutonium, and their order, may be quite different, or they may vanish. With five 5f electrons plutonium's real moment is about 1 μB at most, and with six it is zero, so a larger spin here doesn't mean a larger real moment.", "r²SCAN can give a metal moments that are too large, or that the real one lacks, and can choose the wrong order."], "caution": "Some of these results are doubtful; see the notes after them.", "values": {"magnetic_order": "ferromagnetic", "kind_of_order_is_decided_in_this_method": false, "net_moment_μB_per_formula_unit": 13.61, "magnetisation_T": 0.43, "site_moments_μB": {"Au": -0.17, "Pu1": 4.66, "Pu2": 4.47, "S1": -0.08, "S2": -0.09, "S3": -0.11}, "spin_polarisation_at_fermi_level_percent": 19, "with_spin_orbit": {"sizes_of_spin_moments_μB": {"Au": 0.19, "Pu": {"from": 4.26, "to": 4.46}}, "net_spin_moment_μB_per_formula_unit": 13.02}, "without_it_on_the_same_k_points": {"sizes_of_spin_moments_μB": {"Au": 0.19, "Pu": {"from": 4.46, "to": 4.66}}, "net_spin_moment_μB_per_formula_unit": 13.54}, "list_of_orders": [{"order": "parallel spins", "energy_meV_per_magnetic_atom": 0}, {"order": "spins opposed in none of the Pu2–Pu2 pairs at 3.91 Å, none of the Pu1–Pu2 pairs at 4.06 Å, all at 6.99 Å and all of the Pu2–Pu2 pairs at 7.17 Å", "energy_meV_per_magnetic_atom": 1.5}, {"order": "spins opposed in none of the Pu2–Pu2 pairs at 3.91 Å, half of the Pu1–Pu2 pairs at 4.06 Å, half at 6.99 Å and all of the Pu2–Pu2 pairs at 7.17 Å", "energy_meV_per_magnetic_atom": 12.9}, {"order": "spins opposed in all of the Pu2–Pu2 pairs at 3.91 Å, half of the Pu1–Pu2 pairs at 4.06 Å, half at 6.99 Å and none of the Pu2–Pu2 pairs at 7.17 Å", "energy_meV_per_magnetic_atom": 33}]}, "structure": {"cell": {"a": 14.239, "b": 7.827, "c": 7.988, "beta": 123.65}, "sites": [["Na", "2a", 0, 0, 0], ["Na", "2b", 0, 0.5, 0], ["Na", "4e", 0.25, 0.25, 0], ["Au", "2c", 0, 0, 0.5], ["Pu", "2d", 0, 0.5, 0.5], ["Pu", "4f", 0.25, 0.25, 0.5], ["S", "4i", 0.2623, 0, 0.2699], ["S", "4i", 0.2743, 0, 0.7574], ["S", "8j", 0.013, 0.2291, 0.2898]], "relaxed_in": "r²SCAN", "starting_structure": "a calculated one from the Alexandria database"}, "ground_state": {"method": "r²SCAN", "program": "dft", "energy_above_hull_meV_per_atom": 65}, "notes_on_the_results": {"notes": ["By their coarse meshes of k-points, the list's energies can be several meV off.", "The magnetic order is undecided, since the lowest states are too close to rank with confidence. One of them has opposed spins and no net moment, and the values are for another.", "This is the lowest state found from 12 collinear starts. The list's distances and energies, per Pu, are from rougher runs with fewer k-points, on the structure relaxed from parallel spins. With the full k-points, and relaxed only where that promised a gain, the best other state lies 1.4 meV per Pu higher. The list leaves out further states, from +13.6 up.", "It isn't a half-metal: the minority spin has a gap of 1.58 eV, but the Fermi level lies 0.24 eV below it. r²SCAN puts the filled 5f levels of plutonium too high and the empty ones too low, which can close a gap, and then makes its magnetic order and spin polarisation unreliable.", "Spin–orbit coupling takes the ground state's density of states at the Fermi level from 0.35 to 0.47 per eV per atom."]}}